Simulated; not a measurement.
{"what": "Modifying a surface, as before an etch: added F, on bare Nb(100)", "coverage": "1 F atom in the cell, which is 1.2 per nm², or 1/8 for each (1×1) cell of the unreconstructed face", "series": "The coverage changes, through 1, 2, 4, 6, 8, 12, 16 and 24 in the cell.", "method": "Plane-wave PAW DFT in our DFT code, with a smooth cutoff centred on 570 eV, a shifted 4×4 mesh, a dipole correction, and Gaussian smearing of 0.2 eV, extrapolated to zero. Slabs and gases were relaxed in r²SCAN+rVV10. RPBE and rev-vdW-DF2 are single points on the r²SCAN+rVV10 structures and lattice, and of those only rev-vdW-DF2 has dispersion. The cell keeps the untreated lattice, so a modified layer can be strained. Energies have no zero-point, thermal or spin–orbit terms, and none is a barrier. Each slab's energy had a search for lower electronic states, spin-polarised ones included. Each gas is the lowest of a few shapes, in each functional's own lowest spin, which needn't be the measured ground state.", "starting_surface": "Nb₅₆, over 86.8 Å². The slab was cut from the bulk crystal, with 7 atomic layers. The lowest 2 are held at the bulk's places.", "search": "Basin hopping with short anneals, on the learned potentials PET-MAD-XS and PET-MAD-S (1.6), which have no spin, tried 6,645 structures, with the added atoms on the surface, in its bonds and beneath it. The surface's own atoms could move, but none was added or lost. A structure didn't count if a molecule had come off, if two like added atoms had bonded, if one lay among the held atoms, or if it stood over 6 Å above the starting top. DFT calculated 2 of them and relaxed 2, with PET-MAD-S choosing the optimiser's steps. The lowest in this cell needn't be the real surface's form, nor one that it can reach.", "known_errors": "This kind's check against measurements passed for structures, and missed for energies and levels. In r²SCAN+rVV10, 25 bond lengths of adatoms on metals, Si and Ge were off by a mean 1.3% (0.03 Å), and the commonest site was right in all 30 layers, though for I on Ni(100) the lowest structure was a rebuilt one, and not the measured overlayer. It overbound H, O, Cl and I on metals by a mean 12% of the bond to the free atom (0.41 eV in 14 cases, against a mark of 8%), and by 28% in the four with a halogen. On those 14, rev-vdW-DF2 erred by 12% and RPBE by 5%. They take the lowest calculated coverage, which can be below the measured one. In r²SCAN+rVV10, eight changes of a work function, ionisation energy or electron affinity were off by a mean 38% (0.51 eV, against a mark of 25%), and 11 of 12 measured signs were right. The largest error was 87% (2.6 eV), for O on diamond, where the search found a rebuilt layer that the real surface needn't have. Against nine measured enthalpies of reactions among main-group gases, the bare electronic energies were off by a mean 2% (0.16 eV) in r²SCAN+rVV10, 8% in RPBE, 5% in rev-vdW-DF2 and 2% in HSE06. Against four of tungsten's fluorides, which also lack spin–orbit coupling, r²SCAN+rVV10 overbound by a mean 7% (0.9 eV). Removal energies haven't been checked against measurements, and aren't etch rates. They can jump by several eV between coverages, with how well the hole heals. Of about 1,600 whose remaining atoms another calculation also reached, a fifth were over 10% lower with the rest in its lowest known form. RPBE's removal energies can be far below the others'. In one test each on Si, TiN and HfO₂, relaxing the slabs in RPBE at its own volume raised them by 1, 5 and 19% (up to 0.65 eV), which closed under a fifth of that difference. A second search, twice as hard and from another seed, ended over 0.05 eV a cell above or below the first in 3 of 78 plain overlayers, and in 33 of 76 rebuilt layers. Those 33 differed by a median 3% of the mean reaction energy (0.04 eV), and four by over 10%. On the same structures and one k-point, VASP differed from our DFT code by a mean 0.7% in both 173 reaction energies (0.01 eV) and 100 removal energies (0.03 eV).", "doubts": ["Some of these results are doubtful; see the notes after them."], "lowest_structure_in_r²SCAN+rVV10": "The added atoms lie on the surface, and break none of its back bonds.", "reaction_energies_eV (negative is downhill)": [{"reaction": "1/2 F₂(g) → F(surface)", "mean_from_the_starting_surface": {"r²SCAN+rVV10": -5.21, "RPBE": -4.67, "rev-vdW-DF2": -4.92}, "methods_on_its_sign": "they agree"}, {"reaction": "F(g) → F(surface)", "mean_from_the_starting_surface": {"r²SCAN+rVV10": -6.07, "RPBE": -5.65, "rev-vdW-DF2": -6.09}, "methods_on_its_sign": "they agree"}, {"reaction": "HF(g) → F(surface) + 1/2 H₂(g)", "mean_from_the_starting_surface": {"r²SCAN+rVV10": -2.4, "RPBE": -1.97, "rev-vdW-DF2": -2.21}, "methods_on_its_sign": "they agree"}], "taking_off_an_atom": {"about": "The energy to take one atom of the surface into the gas, alone or with ligands from within 5 Å. PET-MAD-S ranked up to 12 unlike atoms that have enough within that reach, mostly with only their own and the nearest others, and DFT relaxed what the easiest of those left behind. That had no further search, so each value is an upper bound on its reaction's energy in this cell. A lone atom was taken from a modified site. Bonds and moves are net changes, since a like atom can drop into the hole. Only these products were tried.", "from_this_surface": [{"leaves_as": "Nb(g)", "its_unpaired_electrons_in_r²SCAN+rVV10": 5, "energy_eV": {"r²SCAN+rVV10": 7.45, "RPBE": 6.71, "rev-vdW-DF2": 7.92}, "methods_on_the_sign": "they agree", "bonds_cut": {"Nb–Nb": 5, "Nb–F": 1}, "atoms_tried": 1, "largest_move_of_the_rest_Å": 1.57, "doubts": ["Some of these results are doubtful; see the notes after them."], "with_the_rest_in_its_lowest_known_form": {"about": "Another calculation reached a lower structure of the remaining atoms, by taking NbF₃ off the surface with added F (4 in the cell). Getting there from this one may take several hops, which weren't calculated.", "energy_eV": {"r²SCAN+rVV10": 7.16, "RPBE": 6.62, "rev-vdW-DF2": 7.7}}, "notes_on_the_results": {"doubts": ["It's magnetic in r²SCAN+rVV10 (2.0 μB over all atoms) but hardly or not at all in RPBE, so that may be r²SCAN's known excess of magnetism."]}}], "from_the_starting_surface": [{"leaves_as": "Nb(g)", "its_unpaired_electrons_in_r²SCAN+rVV10": 5, "energy_eV": {"r²SCAN+rVV10": 7.13, "RPBE": 6.56, "rev-vdW-DF2": 7.65}, "methods_on_the_sign": "they agree", "bonds_cut": {"Nb–Nb": 4}, "atoms_tried": 3, "largest_move_of_the_rest_Å": 0.21, "doubts": ["Some of these results are doubtful; see the notes after them."], "notes_on_the_results": {"doubts": ["It's magnetic in r²SCAN+rVV10 (2.5 μB over all atoms) but hardly or not at all in RPBE, so that may be r²SCAN's known excess of magnetism."]}}]}, "the_modified_layer": {"about": "All in r²SCAN+rVV10, as means over each group. For the surface's own atoms, two numbers are the values before and after the modification. Bonds are judged by distance. A back bond joins two of the starting surface's atoms, other than H and terminal groups, and counts as broken once it's 25% longer or another atom has gone into it. ICOHP (more negative for a stronger covalent bond, and not a bond energy) and the bond order ICOBI come from our DFT code's own, still provisional projection, and compare only between bonds of the same elements. Bader's charges are left out where their basins are in doubt. Löwdin's depend on the projection, and show only trends.", "added_atoms": [{"atoms": "1 F, bonded to 2 Nb", "height_over_those_Å": 1.53, "Bader_charge_e": -0.78, "Löwdin_charge_e": -0.5, "F–Nb": {"length_Å": 2.122, "ICOHP_eV": -3.04, "ICOBI": 0.34}}], "lowest_and_highest_added_atom_over_the_starting_top_Å": [1.68, 1.68], "mean_distance_to_the_nearest_like_added_atom_Å": {"F": 9.32}, "the_surface's_atoms": [{"atoms": "2 Nb, bonded to 1 F of the added atoms", "rise_Å": 0.16, "Bader_charge_e": [-0.1, 0.35], "change_of_Löwdin_charge_e": 0.28, "back_bonds_an_atom": {"before": 4.5, "kept": 4.5, "new": {"Nb": 1.0}}, "kept_back_bonds": {"to": "Nb", "length_Å": [2.783, 2.882], "ICOHP_eV": [-2.15, -1.91], "ICOBI": [0.635, 0.56]}}], "broken_back_bonds_in_the_cell": 0, "the_cell's_net_and_summed_absolute_moments_μB": {"before": [0.0, 4.4], "after": [0.0, 3.9], "note": "3.2 of that last sum lies on the held atoms at the slab's back, and not in the modified layer."}}, "levels_eV": {"work_function_before_and_after": {"r²SCAN+rVV10": [3.66, 3.7], "RPBE": [3.42, 3.49], "rev-vdW-DF2": [3.86, 3.93]}, "its_change": {"r²SCAN+rVV10": 0.03, "RPBE": 0.06, "rev-vdW-DF2": 0.07}}, "other_structures": {"others_that_r²SCAN+rVV10_relaxed_to_within_0.01_to_0.2_eV_a_cell": 0, "some_with_other_sites_or_bonds (which needn't be the next lowest)": [{"r²SCAN+rVV10_energy_above_this_one_eV_a_cell": 0.26, "added_atoms": "1 F bonded to 1 Nb. Broken bonds of the surface's own: 0."}]}, "structure": {"about": "Relaxed in r²SCAN+rVV10, in Cartesian Å, and without its 32 deepest atoms.", "cell": [[9.317, 0.0, 0.0], [0.0, 9.317, 0.0], [0.0, 0.0, 29.0]], "added": ["F 8.17 8.17 13.39"], "others": ["Nb 7.13 9.21 11.86", "Nb 9.20 7.12 11.86", "Nb 2.28 4.73 11.72", "Nb 4.73 2.29 11.72", "Nb 6.97 4.65 11.67", "Nb 4.64 6.96 11.67", "Nb 0.04 2.36 11.67", "Nb 2.37 0.05 11.67", "Nb 4.68 0.00 10.26", "Nb 2.32 7.01 10.26", "Nb 7.01 2.32 10.26", "Nb 0.00 4.68 10.26", "Nb 2.35 2.35 10.25", "Nb 4.65 4.65 10.25", "Nb 0.01 0.01 10.23", "Nb 6.99 6.99 10.23", "Nb 4.66 2.34 8.62", "Nb 2.34 4.66 8.62", "Nb 6.99 0.01 8.61", "Nb 0.01 6.99 8.61", "Nb 2.34 0.01 8.60", "Nb 4.66 7.00 8.60", "Nb 0.00 2.34 8.60", "Nb 7.00 4.66 8.60"]}, "notes_on_the_results": {"doubts": ["It's magnetic in r²SCAN+rVV10 (3.9 μB over all atoms) but hardly or not at all in RPBE, so that may be r²SCAN's known excess of magnetism.", "Of the starting surface: It's magnetic in r²SCAN+rVV10 (4.4 μB over all atoms) but hardly or not at all in RPBE, so that may be r²SCAN's known excess of magnetism."]}, "run_times": ["r²SCAN+rVV10 relaxation of the starting surface in our DFT code, with other functionals' single points (56 atoms): 2,202 s on 32 vCPUs (AMD EPYC).", "r²SCAN+rVV10 relaxations of a gas in our DFT code, with other functionals' single points, 5 runs (1 to 2 atoms): 29 to 1,851 s each on 8 vCPUs (AMD EPYC).", "relaxations with the treatment undone, on the learned potential PET-MAD-S (1.6): 21 s on 32 vCPUs (AMD EPYC 9755).", "r²SCAN+rVV10 relaxations of the surfaces that products leave behind, in our DFT code, with other functionals' single points, 2 runs (55 to 56 atoms): 3,825 to 4,255 s each on 32 vCPUs (AMD EPYC 9755, Intel Xeon 6975P-C).", "basin hopping on the learned potentials PET-MAD-XS and PET-MAD-S (1.6), 2 runs (57 atoms): 445 to 484 s each on 16 vCPUs (AMD EPYC, Intel Xeon).", "r²SCAN+rVV10 relaxations of a coverage's candidates in our DFT code, with other functionals' single points (57 atoms): 6,927 s on 32 vCPUs (Intel Xeon 6975P-C)."]}